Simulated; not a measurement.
{"formula": "Na3GdBr3Cl3", "space_group": "R3", "property": "magnetic ground state among collinear orders", "method": {"name": "r²SCAN+rVV10", "program": "dft", "known_error": "On compounds whose moments are Gd's in our tests, it told rightly whether a magnet has a net moment or is an antiferromagnet in 74 of 88, and gave a net moment to 14 of the 68 antiferromagnets. Its competing phases and elements may have used any of our builds. Put on one zero, their energies agreed within 0.13 meV per atom in nine of ten, but about one magnetic run in fifty ended in another state."}, "notes": ["The moments are spins alone, and a site's is that within a sphere whose radius is about 0.4 of its atom's shortest bond.", "The gap of a halide in r²SCAN+rVV10 is typically 25 to 35% too narrow, by our tests."], "caution": "Some of these results are doubtful; see the notes after them.", "structure": {"cell": {"a": 7.082, "c": 19.182}, "sites": [["Na", "3a", 0, 0, 0], ["Na", "3a", 0, 0, 0.1828], ["Na", "3a", 0, 0, 0.4828], ["Gd", "3a", 0, 0, 0.6866], ["Br", "9b", 0.025, 0.6682, 0.2592], ["Cl", "9b", 0.0313, 0.3396, 0.7576]], "relaxed_in": "r²SCAN+rVV10", "starting_structure": "a calculated one, made by putting other elements into a structure from the Materials Project or the Crystallography Open Database and relaxing it with the learned potential PET-OMat"}, "values": {"magnetic_order": "ferromagnetic", "kind_of_order_is_decided_in_this_method": false, "net_moment_μB_per_formula_unit": 7.0, "magnetisation_T": 0.29, "site_moments_μB": {"Gd": 6.95}}, "ground_state": {"method": "r²SCAN+rVV10", "program": "dft", "energy_above_hull_meV_per_atom": 31}, "notes_on_the_results": {"notes": ["The magnetic order is undecided, since the lowest states are too close to rank with confidence. One of them has opposed spins and no net moment, and the values are for another. The spins lie 7.1 Å or more apart and hardly couple, so they would be paramagnetic at all but the lowest temperatures.", "This is the lowest state found from four collinear starts. With the full k-points, and relaxed only where that promised a gain, the best other state, in which the share of Gd–Gd pairs that are opposed is 2/3 at 7.08 Å and 2/3 at 7.59 Å, lies within 0.1 meV per Gd of it."]}}